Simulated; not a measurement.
{"formula": "Fe3SnC", "space_group": "Pm-3m", "property": "Mössbauer parameters", "of": {"nucleus": "119Sn"}, "method": {"name": "r²SCAN", "program": "dft", "known_error": "In our tests its isomer shifts missed 27 measured ones by 0.12 mm/s on average, and its splittings were typically a quarter off, and too large for tin(II)."}, "notes": ["The parameters are for atoms at rest. Velocities are for the γ ray of 23.87 keV. The splitting has the sign of eQVzz, for the excited level's tabulated quadrupole moment Q of −132 mb (Stone, IAEA, INDC(NDS)-0833, 2021).", "The hyperfine field rests on the calculated magnetic order, leaves out its orbital and dipolar parts, and isn't given as a value. At Sb in Pd₂MnSb it was 15% too large (Phys. Rev. C 13, OSTI 7362589).", "The isomer shift is against CaSnO₃ or SnO₂, from the density at the nucleus by a straight line that is fitted to the measured shifts of 27 sites. How well it ranks similar crystals hasn't been tested.", "Spin–orbit coupling is left out, which can move the gradients at and beside Sn. In our tests it moved some heavy elements' by next to nothing, and Bi's in Bi₂Se₃ by over half.", "The gradients are those of the magnetic state, whose order, uneven filling of the orbitals or slight distortion can give a site a gradient or an asymmetry that the structure's symmetry forbids.", "The remaining notes are on the crystal's structure and ground state.", "r²SCAN puts the magnetic metals Cr, Fe and Co too low in energy beside many of their compounds, so one that has been made can seem unstable, most of all where that element is among its competing phases. r²SCAN puts grey tin, the reference for Sn, about 0.1 eV per atom too far below white tin, the metal (against the real difference in Mehl et al., arXiv:2010.07168). So a metal's formation energy can be about 0.1 eV too high for each Sn atom, as our fit to measured intermetallics also finds, with a wide scatter. That changes its energy above the hull only where elemental Sn is a competing phase.", "r²SCAN can give a metal moments that are too large, or that the real one lacks, and can choose the wrong order."], "caution": "The crystal's structure or ground state is in some doubt; see the notes after the results.", "values": {"sites": {"Sn": {"isomer_shift_mm_per_s": 1.46, "quadrupole_splitting_mm_per_s": -0.28, "Vzz_1e21_V_per_m2": 3.4, "asymmetry": 0, "Vzz_axis": "along ⟨111⟩", "contact_hyperfine_field_T": null}}}, "structure": {"cell": {"a": 3.929}, "sites": [["Fe", "3c", 0, 0.5, 0.5], ["Sn", "1a", 0, 0, 0], ["C", "1b", 0.5, 0.5, 0.5]], "relaxed_in": "r²SCAN", "starting_structure": "a calculated one from the Materials Project"}, "ground_state": {"method": "r²SCAN", "program": "dft", "energy_above_hull_meV_per_atom": 172, "magnetic_order": "antiferromagnetic"}, "notes_on_the_results": {"notes": ["At Sn the calculation gives a contact hyperfine field of size 19.5 T.", "By Löwdin's projections, Sn's valence shell holds 1.45 s and 3.13 p electrons, of which the p orbital along the axis of Vzz holds 1.04 electrons, and the two across it 1.05 each on average. These counts move charge from anions to cations, so they compare only between sites with like neighbours, and to about 0.03 electron. In our tests an imbalance of under 0.2 electron followed the gradient poorly. In a few test crystals an s electron was worth about +3.6 mm/s of shift, and a p electron −0.4.", "The structure's symmetry would allow no gradient at Sn, but the magnetic order, or a distortion too slight to be shown, breaks that symmetry.", "The remaining notes are on the crystal's structure and ground state.", "In its magnetic order, a distortion strains the crystal by up to 2.7%, which is averaged out in the structure that is given."]}, "run_times": {"this_property": ["r²SCAN single point with electric field gradients, 2 runs (10 atoms, spin-polarised): 39 s (12×12×12 k-mesh) and 82 s (15×15×15 k-mesh) on 16 vCPUs (AMD EPYC).", "r²SCAN single point (10 atoms, 9×9×9 k-mesh, spin-polarised): 24 s on 16 vCPUs (AMD EPYC).", "Together these used 39 vCPU-minutes."]}}